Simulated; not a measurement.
{"defect": "Cl in place of O", "place": "10.3 Å from the electrode's outer plane at interface 1, in the monoclinic HfO₂", "stack": "monoclinic HfO₂(010) between TiN(001) electrodes", "series": ["Cl in place of O, in a stack of monoclinic HfO₂(010) between TiN(001) electrodes, by its depth", "Impurities in place of O in the middle of the oxide, in a stack of monoclinic HfO₂(010) between TiN(001) electrodes, by the element", "Cl in place of O in the middle of the oxide, for monoclinic HfO₂ between electrodes, by the electrode"], "model": "The clean cell has 288 atoms and an area of 107 Å², with sides of 10.6 and 10.7 Å. It repeats the electrode and the oxide with no vacuum, so it's a shorted capacitor with two interfaces, whose outer planes of metal are 21.5 Å apart. The electrode is 5 atomic planes of rock-salt TiN(001). It's strained by +2.5% and −3.0% in the plane, to fit the oxide, which has r²SCAN's lattice. The oxide has its exact formula, with no further oxygen for the electrode. From interface 1 to 2, its planes of 8 cations have 12, 12, 16, 16, 16, 16, 13 and 11 O atoms before, between and after them. The electrode has drawn O outwards, so that the oxide's outer layers are rebuilt and have O vacancies of their own. The learned potential PET-MAD annealed its faces from 2200 K, with springs that kept the electrode whole and the layers from mixing. r²SCAN took the lowest of 3 such stacks, tried 14 local disturbances on it (none of the last round lowered it by over 0.06 eV), and relaxed its atoms and period. It is one model, and a real interface has many structures. ", "method": "Plane-wave PAW DFT, with waves that fade out about a cutoff of 510 eV and end at 561, a shifted 2×2×1 k-mesh and 0.2 eV of Gaussian smearing, extrapolated to none. The meta-GGA r²SCAN and the screened hybrid HSE06 each relaxed all the atoms, and the meta-GGA LAK is a single point on r²SCAN's structures. Each functional's last run had a search for lower electronic states, and a free spin unless a note says otherwise. A hybrid gives the oxide the widest gap of these, and is the least suited to the metal. The learned potential PET-MAD relaxed 14 starts at this site. r²SCAN relaxed 3 of the resulting forms, and then the lowest with its ions moved as for a higher and a lower charge. HSE06 began from r²SCAN's lowest, from any near rival of another charge, and with those moves if a level lay near the Fermi level. Before r²SCAN's lowest form was chosen, another learned potential relaxed 64 distortions of the best so far, and r²SCAN relaxed 1 of the new forms that it gave. The lattice is the clean stack's. Every formation energy includes r²SCAN's step to a 4×4×1 mesh, which is −0.01 eV. The oxide's band edges are its bulk's in the same functional, lined up by the potential at its inner atoms. The cell is neutral, so any charge on the defect comes from the electrodes, whose Fermi level sets it. Every value is for this cell's 9.4 × 10¹³ defects per cm², with no correction to a lone defect. Inside the oxide that density favours smaller charges, lowers a positive defect's levels and raises a negative one's. No value has vibrations or temperature.", "known_errors": "Against 10 measured barriers for electrons, in stacks with stoichiometric interfaces, HSE06 was 1.34 eV off on average (42% of their size), mostly too low. That failed our check, as it did no better between like cases than predicting no change. Against 8 measured barriers for electrons, in stacks with oxidised interfaces, HSE06 was 0.80 eV off on average (25% of their size), mostly too low. That failed our check, as it did no better between like cases than predicting no change. A defect's shift of the barrier had the measured sign in 9 of 9 cases in HSE06, as a median over sites, though 7 of those medians were under 0.1 eV. No formation energy or size of a shift was checked. Where this model's barriers differ from a real gate's, a defect inside the oxide can take another charge there, and its energy differs by about its charge times that. In r²SCAN, doubling the cell's area (at one k-point) lowered the formation energies of charged defects inside the oxide by 0.07 to 0.21 eV in HfO₂ (four cases, averaging 3.5% of their mean size) and by 0.4 to 0.5 eV in SiO₂ (three, 23%). It moved two in amorphous Al₂O₃ by −0.1 and +0.7 eV, the second of which had rebuilt the small cell's glass, and two at an interface by up to 0.06 eV. A harder search, from other random starts, agreed within 0.02 eV in 22 of 23 sampled cases, and lowered one O vacancy in a glass by 1.4 eV (23%). Both used only PET-MAD. Further starts from another learned potential lowered 5 of 50 cases by over 0.1 eV, by a median of 0.4 eV (19%) and up to 4.8, and the method says whether this case had those. No search annealed, so a lower form can still be missed, above all in a glass.", "notes": ["The clean oxide has filled states of its own in its gap, 0.6 eV under the Fermi level in r²SCAN."], "conventions": "A formation energy exchanges atoms with Cl₂ molecules and O₂ molecules. Edges and peaks count from the Fermi level, and the near atoms' places from the defect, with z rising through the oxide from interface 1 to 2. The barrier runs from the Fermi level to the oxide's conduction edge, and HSE06's is for its own relaxed stack. The bands' shift fades towards a far electrode because the two are shorted. A peak is one in the density of Kohn–Sham states on the oxide's atoms near the defect, between −5 and +2.8 eV, and isn't a charge transition level. An orbital of both spins that lay wholly on those atoms would count as two states. The defect's charge state counts from the clean site, and is inferred from the count of electrons, the spin and the electrode's gain of Bader electrons, where those agree. Other charge states are given if they were found within 0.7 eV in r²SCAN, or 0.35 in HSE06. The electrode's gain is a tenth to four fifths of the charge, since the oxide's polarisation offsets part of it, and its outer layer can take part.", "the_site_in_the_clean_stack_in_r²SCAN": [{"atom": "O198", "bonds_angstrom": ["Hf 2.02", "Hf 2.04", "Hf 2.13"], "bader_charge": -1.34}], "formation_energy_eV": {"HSE06": 5.96, "LAK": 6.24, "r²SCAN": 5.88}, "inferred_charge_state": {"HSE06": "+1", "LAK": "+1", "r²SCAN": "+1"}, "agreement_of_the_functionals": {"formation_energy": "the same sign in all, with a spread of 0.36 eV, or 6% of its mean size"}, "relaxed_structure": {"HSE06": {"bonds_angstrom": {"Cl289": {"Hf182": 2.39, "Hf206": 2.4, "Hf202": 2.59}}, "largest_move_of_a_host_atom_angstrom": {"within 5 Å": 0.34, "beyond": 0.15}, "near_atoms_angstrom": {"Cl289": [0.0, 0.0, 0.0], "Hf182": [-0.52, 1.08, -2.07], "Hf206": [0.58, -2.15, 0.89], "Hf202": [2.37, 0.97, 0.38], "O222": [-0.25, -0.96, 2.4], "O192": [2.26, -0.83], "O186": [-2.34, -0.02, -1.39], "O218": [0.95, 1.81, 1.88], "O210": [2.27, 1.36], "O194": [-0.76, -2.74, -0.7], "O174": [-0.41, -0.75, -2.85], "O196": [-1.64, 2.38], "O214": [-1.72, 1.8, 1.76], "Hf201": [-3.05, 0.95, 0.25], "Hf208": [-0.32, 3.18, 0.73], "O209": [-2.96, -0.81, 1.34], "O189": [1.88, -2.68]}}, "r²SCAN": {"bonds_angstrom": {"Cl289": {"Hf182": 2.39, "Hf206": 2.4, "Hf202": 2.6}}, "largest_move_of_a_host_atom_angstrom": {"within 5 Å": 0.34, "beyond": 0.15}}}, "other_minima_without_the_electronic_search": {"r²SCAN": [{"eV_higher": 1.07, "bonded_to": "three Hf"}]}, "electrons": {"HSE06": {"oxide_edges_nearest_the_defect_in_the_clean_stack_eV": {"valence": -4.62}, "those_edges_as_the_layer_of_defects_shifts_them_eV": {"valence": -4.95, "conduction": 0.73}, "peaks_that_it_adds_in_that_gap": "none found", "bader_electrons_gained_by_the_electrode": 0.47, "bader_charges": {"Cl289": -0.69, "Hf182": 2.7, "Hf206": 2.7, "Hf202": 2.74}, "their_changes_from_the_clean_stack": {"Hf182": -0.07, "Hf206": -0.07, "Hf202": -0.03}, "spin_on_the_near_atoms_muB": 0.0, "shift_of_the_oxide's_bands_eV_by_distance_from_that_interface": {"5 Å": -0.2, "8 Å": -0.3, "11 Å": -0.32, "15 Å": -0.22, "17 Å": -0.13}}, "LAK": {"oxide_edges_nearest_the_defect_in_the_clean_stack_eV": {"valence": -3.95}, "those_edges_as_the_layer_of_defects_shifts_them_eV": {"valence": -4.3, "conduction": 0.51}, "peaks_that_it_adds_in_that_gap": "none found", "bader_electrons_gained_by_the_electrode": 0.45, "bader_charges": {"Cl289": -0.71, "Hf182": 2.71, "Hf206": 2.71, "Hf202": 2.75}, "their_changes_from_the_clean_stack": {"Hf182": -0.06, "Hf206": -0.06, "Hf202": -0.04}, "spin_on_the_near_atoms_muB": 0.0, "shift_of_the_oxide's_bands_eV_by_distance_from_that_interface": {"5 Å": -0.21, "8 Å": -0.32, "11 Å": -0.33, "15 Å": -0.23, "17 Å": -0.14}}, "r²SCAN": {"oxide_edges_nearest_the_defect_in_the_clean_stack_eV": {"valence": -3.8}, "those_edges_as_the_layer_of_defects_shifts_them_eV": {"valence": -4.14, "conduction": 0.45}, "peaks_that_it_adds_in_that_gap": "none found", "bader_electrons_gained_by_the_electrode": 0.44, "bader_charges": {"Cl289": -0.69, "Hf182": 2.65, "Hf206": 2.65, "Hf202": 2.69}, "their_changes_from_the_clean_stack": {"Hf182": -0.07, "Hf206": -0.07, "Hf202": -0.04}, "spin_on_the_near_atoms_muB": 0.0, "shift_of_the_oxide's_bands_eV_by_distance_from_that_interface": {"5 Å": -0.2, "8 Å": -0.31, "11 Å": -0.32, "15 Å": -0.22, "17 Å": -0.13}}}, "run_times": ["search of the defect's forms with the learned potential PET-MAD (288 atoms): 150 s on 16 vCPUs (Intel Xeon).", "relaxation with r²SCAN (288 atoms): 193 s on 16 vCPUs (AMD EPYC).", "single point with r²SCAN, 4 runs (288 atoms): 371 to 1,250 s each on 32 vCPUs (AMD EPYC, AMD EPYC 9755, Intel Xeon).", "relaxation with r²SCAN, 6 runs (288 atoms): 794 to 2,119 s each on 32 vCPUs (AMD EPYC 9755, Intel Xeon).", "relaxations with a learned potential, and not DFT (288 atoms): 9 s on one shared H100.", "single point with HSE06, 2 runs (288 atoms): 215 to 234 s each on one H200.", "relaxation with HSE06 (288 atoms): 38 s on one H200.", "relaxation with HSE06 (288 atoms): 1,413 s on 60 vCPUs (Intel Xeon).", "single point with HSE06 (288 atoms): 319 s on one H100.", "single point with LAK, 2 runs (288 atoms): 1,003 to 2,985 s each on 32 vCPUs (AMD EPYC 9755, Intel Xeon)."]}